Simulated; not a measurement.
{"formula": "Cu2Al2Te3Se", "space_group": "C2", "property": "vacancy", "of": {"defect": "Te vacancy", "site": ["Te", "4c", 0.2498, 0.7359, 0.7594], "charge": 0}, "method": {"name": "r²SCAN+rVV10 supercell, relaxed in a fixed cell", "program": "dft", "known_error": "In 25 pure metals the vacancy's energy was 0.3 eV from the measured one on average and up to 1.1 eV off, and five vacancies other than O's in compounds with a gap were 0.2 to 1.1 eV too low; no alloy or metallic compound was checked, and of magnetic compounds only two oxides, whose O vacancies were 0.3 and 0.9 eV too high."}, "notes": ["It is in a supercell of 64 atoms that repeats every 11.8 Å.", "In the compound the chemical potential of Te is at most its element's, and wherever it is lower, the vacancy costs less by as much.", "Only the neutral defect was calculated, though in a crystal with a gap a charged one may cost less.", "An element's sites are numbered in the order in which the structure lists them.", "The values leave out spin–orbit coupling.", "The remaining notes are on the crystal's structure and ground state.", "r²SCAN+rVV10 puts Cu's and Ag's filled d levels too high, so such a compound's gap is typically 0.6 to 1.1 eV too narrow, and can close."], "structure": {"cell": {"a": 13.076, "b": 5.901, "c": 5.909, "beta": 116.39}, "sites": [["Cu", "4c", 0.1195, 0, 0.8569], ["Al", "4c", 0.1204, 0.474, 0.3827], ["Te", "2a", 0, 0.7421, 0], ["Te", "4c", 0.2498, 0.7359, 0.7594], ["Se", "2b", 0, 0.236, 0.5]], "relaxed_in": "r²SCAN+rVV10", "starting_structure": "a calculated one from the Open Quantum Materials Database"}, "values": {"formation_energy_with_its_atom_put_in_its_element_eV": 3.03, "the_same_with_no_atom_moved_eV": 4.3, "element_as": "trigonal Te (space group P3_121)", "change_of_net_moment_muB": 0.0}, "ground_state": {"method": "r²SCAN+rVV10", "program": "dft", "energy_above_hull_meV_per_atom": 13, "magnetic_order": "none"}, "notes_on_the_results": {"notes": ["Of the sites that DFT relaxed, the cheapest is Te2.", "Relaxing moves the nearest atoms: 2 Cu by 1.11 to 1.21 Å inwards; 2 Al by 0.54 Å inwards on average. The distances that shorten by 0.4 Å or more, to under 3.6 Å, are 1 Cu–Cu from 4.25 to 2.39 Å, 3 Al–Cu from 4.21 to 2.72 Å, 1 Al–Cu from 4.23 to 2.97 Å and 1 Al–Al from 4.24 to 3.56 Å.", "The crystal's gap in r²SCAN+rVV10 is 1.41 eV, and the vacancy leaves 2.0 empty states in it, about 0.5 eV above the valence band. Further empty levels lie down to about 0.2 eV under the conduction band, and its filled levels lie in the valence band or near it, so any electrons that it frees lie that low, which doesn't rule out a deep donor.", "A learned potential (PET-OMat) gave DFT its first guesses. It also pushed the atoms around this vacancy to look for other minima, and the lowest that it reached in that way led DFT to the form that counts. Such a search can miss a still lower one. Also relaxed: Te1 from its first guess, 0.09 eV higher (its largest move is Al's 0.67 Å and its shortest new contact is Al–Al at 2.88 Å); Te2 from its first guess, 0.23 eV higher (its largest move is Al's 0.66 Å and its shortest new contact is Al–Al at 2.93 Å); Te1 from a pushed guess, 0.23 eV higher (its largest move is Cu's 1.47 Å and its shortest new contact is Cu–Cu at 2.39 Å)."]}, "run_times": {"this_property": ["The learned potential PET-OMat, relaxations of a supercell with a vacancy (63 atoms, 2 defect positions): 44 s on 16 vCPUs (Intel Xeon).", "r²SCAN+rVV10 relaxation in a fixed cell, 7 runs (5 k-points): from 43 s (63 atoms, 4 steps) to 1.8 min (63 atoms, 8 steps) on 16 vCPUs (Intel Xeon), summing to 7.3 min.", "r²SCAN+rVV10 single point, 16 runs (63 atoms): from 19 s to 2.7 min (both of those: 5 k-points, spin-polarised) on 16 vCPUs, summing to 19 min.", "r²SCAN+rVV10 single point, 2 runs (8 atoms): 16 s (40 k-points) and 34 s (96 k-points) on 4 vCPUs (Intel Xeon).", "Together these used 7.3 vCPU-hours.", "Its runs, timed or not, include those on the perfect crystal, but not any shared ones behind its element's energy."]}}